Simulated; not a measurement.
{"formula": "RbPaN2", "space_group": "R-3m", "property": "orbital make-up of the electronic states", "method": {"name": "r²SCAN, with Löwdin's projections of the states", "program": "our DFT code", "known_error": "In our tests on 61 crystals, our DFT code and VASP agreed within 0.05 eV on a centre and 1 point on a share nine times in ten, but another choice of orbitals often changes a share by 10 to 60% of itself, and typically moves a centre by 0.1 eV, or by 0.3 for an early metal's d and 0.7 for a metal's p."}, "notes": ["Our DFT code projects the states on free atoms' orbitals, made orthogonal by Löwdin's method, and our own script averages over energy, so counts and shares are approximate.", "A shell's centre is the mean energy of the middle 80% of its filled states, over all its element's atoms, and its marks are the means around their 10% and 90% points. Its count includes its share of the bonds, so a formally empty shell has one too.", "What a shell has below the lowest energy that is counted, as in the 2s bands of N, O and F, is left out, so its count can be short.", "Energies are from the valence-band top, and states are counted down to −12 eV, or −17 for Rb 4p. A shell may have gaps between its marks, so its centre is a mean and needn't be a level. Weight in a distant band can pull a mark far out, and the centre too.", "In reality the 5f states of Pa are much changed by spin–orbit coupling and by correlation, which are left out, so their figures are only a rough guide.", "The shares of the highest filled and the lowest empty state are means over any states that are degenerate with them. Those within 0.3 eV can differ, since a flatter band nearby can outweigh that state.", "The rest of the states lies in shells that aren't named, such as most elements' outer s, or in no orbital, as between the atoms. Most metals' empty p shells aren't projected on, so their neighbours' counts and shares take in part of that weight.", "The d shell of Pa is wide enough to take in part of the neighbours' states, so its weight in the filled states can be too high.", "These states are calculated without spin–orbit coupling, which would split Rb 4p.", "The remaining notes are on the crystal's structure and ground state.", "Few compounds of Pa have been made, so a missing competing phase is likelier than usual.", "The gap in r²SCAN is typically 20 to 30% too narrow, by our tests.", "With spin–orbit coupling a gap in r²SCAN is usually too narrow, so it needn't be nearer the real one than the gap without."], "values": {"filled_shells": {"Rb 4p": {"electrons_per_atom": 5.9, "centre_eV": -11.68, "lower_mark_eV": -12.4, "upper_mark_eV": -11.2}, "Pa 6d": {"electrons_per_atom": 2.0, "centre_eV": -2.26, "lower_mark_eV": -6.9, "upper_mark_eV": -0.9}, "Pa 5f": {"electrons_per_atom": 1.6, "centre_eV": -1.05, "lower_mark_eV": -4.1, "upper_mark_eV": -0.3}, "N 2p": {"electrons_per_atom": 3.9, "centre_eV": -1.51, "lower_mark_eV": -2.9, "upper_mark_eV": -0.4}}, "shares_within_0.3_eV_of_the_valence_band_top_percent": {"N 2p": 69, "Pa 5f": 19, "Pa 6d": 3, "the rest": 9}, "shares_within_0.3_eV_of_the_conduction_band_bottom_percent": {"Pa 5f": 76, "Pa 6d": 3, "N 2p": 1, "the rest": 20}, "shares_of_the_highest_filled_state_percent": {"N 2p": 74, "Pa 5f": 14, "the rest": 11}, "shares_of_the_lowest_empty_state_percent": {"Pa 5f": 73, "N 2p": 1, "the rest": 26}}, "structure": {"cell": {"a": 3.608, "c": 20.133}, "sites": [["Rb", "3a", 0, 0, 0], ["Pa", "3b", 0, 0, 0.5], ["N", "6c", 0, 0, 0.2176]], "relaxed_in": "r²SCAN", "starting_structure": "a calculated one from the Alexandria database"}, "ground_state": {"method": "r²SCAN", "program": "our DFT code", "energy_above_hull_meV_per_atom": 0, "magnetic_order": "none"}, "notes_on_the_results": {"notes": ["The highest energy at which Rb 4p holds most of the states is −11.12 eV, with no empty range between that and the next filled states."]}, "run_times": {"this_property": ["Our DFT code, r²SCAN single point with density of states (4 atoms, 8×8×8 k-mesh, 18×18×18 k-mesh for the density of states): 31 s on 4 vCPUs (Intel Xeon)."]}}